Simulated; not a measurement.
{"formula": "Gd2MgTiO6", "space_group": "P2_1/c", "property": "magnetic ordering temperature, exchange couplings and magnons", "method": {"name": "r²SCAN fit to collinear orders' energies, with a classical Monte Carlo", "program": "The DFT code and UppASD 6.0.2", "known_error": "Our tests had too few crystals with such spins to give its error."}, "notes": ["The couplings are from the energies of collinear orders, with the relaxed crystal held. 23 runs were made, in cells of up to 40 atoms. The k-meshes have 24 to 36 points.", "The magnons are from linear spin-wave theory without anisotropy.", "The Curie–Weiss temperature is much rougher than an ordering temperature, and can have the wrong sign where couplings compete.", "A coupling's neighbours are the number of such pairs that an atom of its first site has, on average.", "With the same couplings, quantum spins S would have mean-field and Curie–Weiss temperatures (S + 1)/S times as large as these classical ones.", "The model leaves out the spins' dipolar energy, which matters where they order at a few kelvin.", "The remaining notes are on the crystal's structure and ground state.", "In a wide-gap oxide of Ti, V, Nb, Ta, Mo or W, the gap in r²SCAN is typically 0 to 15% below the measured edge of absorption, by our tests.", "r²SCAN can choose the wrong magnetic order, or give one to a crystal that really has none."], "values": {"neel_temperature_K": 5.4, "mean_field_temperature_K": 7.6, "curie_weiss_temperature_K": -6.8, "model_keeps_the_order": true, "magnon_bandwidth_meV": 0.6, "fastest_magnon_speed_km_per_s": 0.19, "mean_spins_with_what_they_induce_μB": {"Gd": 7.0}, "chief_couplings": [{"pair": "Gd–Gd", "distance_Å": 3.76, "neighbours": 2, "spins": "opposed", "J_meV": -0.41}, {"pair": "Gd–Gd", "distance_Å": 3.89, "neighbours": 1, "spins": "opposed", "J_meV": -0.33}, {"pair": "Gd–Gd", "distance_Å": 3.93, "neighbours": 1, "spins": "opposed", "J_meV": -0.38}, {"pair": "Gd–Gd", "distance_Å": 3.99, "neighbours": 2, "spins": "opposed", "J_meV": -0.16}, {"pair": "Gd–Gd", "distance_Å": 5.14, "neighbours": 2, "spins": "parallel", "J_meV": -0.03}, {"pair": "Gd–Gd", "distance_Å": 5.14, "neighbours": 2, "spins": "parallel", "J_meV": -0.02}, {"pair": "Gd–Gd", "distance_Å": 5.35, "neighbours": 2, "spins": "parallel", "J_meV": 0.04}, {"pair": "Gd–Gd", "distance_Å": 5.61, "neighbours": 2, "spins": "parallel", "J_meV": 0.02}, {"pair": "Gd–Gd", "distance_Å": 5.84, "neighbours": 2, "spins": "parallel", "J_meV": 0.02}, {"pair": "Gd–Gd", "distance_Å": 5.84, "neighbours": 2, "spins": "parallel", "J_meV": 0.01}, {"pair": "Gd–Gd", "distance_Å": 6.23, "neighbours": 1, "spins": "opposed", "J_meV": -0.01}, {"pair": "Gd–Gd", "distance_Å": 6.25, "neighbours": 1, "spins": "opposed", "J_meV": -0.01}, {"pair": "Gd–Gd", "distance_Å": 6.49, "neighbours": 1, "spins": "opposed", "J_meV": 0.01}, {"pair": "Gd–Gd", "distance_Å": 6.49, "neighbours": 1, "spins": "opposed", "J_meV": 0.0}]}, "structure": {"cell": {"a": 5.354, "b": 5.606, "c": 9.35, "beta": 124.75}, "sites": [["Gd", "4e", 0.2332, 0.0617, 0.7487], ["Mg", "2a", 0, 0, 0], ["Ti", "2d", 0.5, 0, 0.5], ["O", "4e", 0.1529, 0.1915, 0.4482], ["O", "4e", 0.2543, 0.707, 0.4436], ["O", "4e", 0.3605, 0.0359, 0.2566]], "relaxed_in": "r²SCAN", "starting_structure": "a calculated one from the Open Quantum Materials Database"}, "ground_state": {"method": "r²SCAN", "program": "dft", "energy_above_hull_meV_per_atom": 0, "magnetic_order": "antiferromagnetic"}, "notes_on_the_results": {"notes": ["They are fitted to E = −Σ J e·e over pairs of unit vectors, so a positive J favours parallel spins. There are 14 couplings, out to 6.5 Å, which take in those of longer bonds. The fit misses the energies by 0.00 meV per spin, where those energies span 1.9 meV per spin.", "All of one atom's couplings add up to: Gd +1.96 meV. In such a sum each counts as positive where it favours this order. In the model, parallel spins lie 1.9 meV per spin above this order, with the structure held.", "In the model this order is stable against every small turn, so no spiral, canting or other order lies lower."]}, "run_times": {"this_property": ["r²SCAN single point, 3 runs (20 atoms, 36 k-points, spin-polarised): 38 to 51 s each on 4 vCPUs (Intel Xeon), summing to 2.2 min.", "r²SCAN single point, 20 runs (spin-polarised): from 10 s (20 atoms, 36 k-points) to 45 s (40 atoms, 3×3×3 k-mesh) on 16 vCPUs, summing to 8.3 min.", "UppASD, classical Heisenberg Monte Carlo temperature scan with the model's ground state and spin waves (4 spins and 44 couplings per cell, supercells of some thousands of spins): 20 s on 16 vCPUs (Intel Xeon).", "Together these used 2.4 vCPU-hours."]}}